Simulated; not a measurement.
{"formula": "SrCu2GeSe4", "space_group": "Ama2", "property": "orbital make-up of the electronic states", "method": {"name": "r²SCAN, with Löwdin's projections of the states", "program": "our DFT code", "known_error": "In our tests on 61 crystals, our DFT code and VASP agreed within 0.05 eV on a centre and 1 point on a share nine times in ten, but another choice of orbitals often changes a share by 10 to 60% of itself, and typically moves a centre by 0.1 eV, or by 0.3 for an early metal's d and 0.7 for a metal's p."}, "notes": ["Our DFT code projects the states on free atoms' orbitals, made orthogonal by Löwdin's method, and our own script averages over energy, so counts and shares are approximate.", "A shell's centre is the mean energy of the middle 80% of its filled states, over all its element's atoms, and its marks are the means around their 10% and 90% points. Its count includes its share of the bonds, so a formally empty shell has one too.", "Energies are from the valence-band top, and states are counted down to −12 eV, or −17 for Ge 4s, Ge 4p and Se 4p. A shell may have gaps between its marks, so its centre is a mean and needn't be a level. Weight in a distant band can pull a mark far out, and the centre too.", "The shares of the highest filled and the lowest empty state are means over any states that are degenerate with them. Those within 0.3 eV can differ, since a flatter band nearby can outweigh that state.", "The rest of the states lies in shells that aren't named, such as most elements' outer s, or in no orbital, as between the atoms. Most metals' empty p shells aren't projected on, so their neighbours' counts and shares take in part of that weight.", "The empty d shell of Sr is projected on for the shares, and not for the counts.", "The d shell of Sr is wide enough to take in part of the neighbours' states, so its weight in the filled states can be too high.", "These states are calculated without spin–orbit coupling, which would split Se 4p.", "The remaining notes are on the crystal's structure and ground state.", "r²SCAN puts Cu's and Ag's filled d levels too high, so such a compound's gap is typically 0.6 to 1.1 eV too narrow, and can close."], "structure": {"cell": {"a": 10.763, "b": 10.816, "c": 6.57}, "sites": [["Sr", "4a", 0, 0, 0], ["Cu", "8c", 0.1301, 0.2189, 0.4054], ["Ge", "4b", 0.25, 0.3536, 0.903], ["Se", "4b", 0.25, 0.0522, 0.2451], ["Se", "4b", 0.25, 0.3934, 0.2587], ["Se", "8c", 0.0765, 0.2471, 0.7589]], "relaxed_in": "r²SCAN", "starting_structure": "a calculated one from the Materials Project"}, "values": {"filled_shells": {"Cu 3d": {"electrons_per_atom": 9.8, "centre_eV": -2.05, "lower_mark_eV": -3.6, "upper_mark_eV": -0.9}, "Ge 4s": {"electrons_per_atom": 1.3, "centre_eV": -10.16, "lower_mark_eV": -14.7, "upper_mark_eV": -5.9}, "Ge 4p": {"electrons_per_atom": 2.2, "centre_eV": null, "lower_mark_eV": null, "upper_mark_eV": -2.2}, "Se 4p": {"electrons_per_atom": 4.8, "centre_eV": -3.43, "lower_mark_eV": -5.9, "upper_mark_eV": -0.9}}, "shares_within_0.3_eV_of_the_valence_band_top_percent": {"Cu 3d": 49, "Se 4p": 45, "Sr 4d": 2, "Ge 4p": 1, "the rest": 3}, "shares_within_0.3_eV_of_the_conduction_band_bottom_percent": {"Se 4p": 43, "Ge 4s": 25, "Sr 4d": 11, "Cu 3d": 7, "Ge 4p": 1, "the rest": 11}, "shares_of_the_highest_filled_state_percent": {"Cu 3d": 48, "Se 4p": 47, "Sr 4d": 2, "Ge 4p": 1, "the rest": 2}, "shares_of_the_lowest_empty_state_percent": {"Se 4p": 40, "Ge 4s": 27, "Sr 4d": 14, "Cu 3d": 9, "the rest": 11}}, "ground_state": {"method": "r²SCAN", "program": "our DFT code", "energy_above_hull_meV_per_atom": 12, "magnetic_order": "none"}, "notes_on_the_results": {"notes": ["Part of Ge 4p lies far down, among the s bands, which pull its lower mark down to −13.7 eV, and can pull its centre too, which comes out at −6.27 eV, so neither is given as a value."]}, "run_times": {"this_property": ["Our DFT code, r²SCAN single point with density of states, 2 runs (16 atoms, 75 k-points, 600-point k-mesh for the density of states): 81 to 84 s each on 16 vCPUs (AMD EPYC).", "Of these, the runs added for the analysis of the shells (methods run: r²SCAN) used 22 vCPU-minutes.", "Of these, the runs added for the analysis of the band edges (methods run: r²SCAN) used 22 vCPU-minutes.", "A calculation may also rest on runs that weren't added for it."]}}